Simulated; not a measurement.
{"formula": "Rb3CePu2O9", "space_group": "Cm", "property": "magnetic ground state among collinear orders", "method": {"name": "r²SCAN+U (U = 1 eV on Ce and 1 eV on Pu)", "program": "dft", "known_error": "Our tests don't give its error for the magnetic order of a compound of Np or Pu, and it can choose the wrong order, or give one to a crystal that really has none."}, "notes": ["The moments are spins alone, and a site's is that within a sphere whose radius is about 0.4 of its atom's shortest bond.", "A label such as Pu1 counts that element's sites, in the structure's order.", "The values with spin–orbit coupling rest on a further run, with no atom moved and the spins started along c. All the others leave it out. A small change in an actinide's spin doesn't show that the coupling matters little.", "The moments on plutonium are the spins alone, without the orbital moment, which opposes the spin and is usually as large or larger. The real moments on plutonium, and their order, may be quite different, or they may vanish.", "In our tests on UO₂, CeO₂ and CeF₃, the gap in r²SCAN+U was about 1 to 3 eV too narrow (against the measured gaps in Chen and Kaltsoyannis, J. Phys. Chem. C 126, 11426, 2022; Lukens et al., Chemical Science, 2023; and Itoh et al., Journal of Luminescence, 2009).", "With spin–orbit coupling a gap in r²SCAN+U is usually too narrow, so it needn't be nearer the real one than the gap without.", "With a U, an order of the f orbitals can distort a crystal far more than it really does."], "caution": "Some of these results are doubtful; see the notes after them.", "values": {"magnetic_order": "antiferromagnetic", "kind_of_order_is_decided_in_this_method": true, "net_moment_μB_per_formula_unit": 0.0, "site_moments_μB": {"Ce": [0.04, -0.04], "Pu1": [2.09, -2.09], "Pu2": [2.65, -2.65], "O2": [0.14, -0.14], "O5": [0.12, -0.12], "O6": [0.11, -0.11], "O3": [0.15, -0.15]}, "with_spin_orbit": {"sizes_of_spin_moments_μB": {"Pu": {"from": 1.93, "to": 2.49}, "O": {"from": 0.01, "to": 0.14}}}, "without_it_on_the_same_k_points": {"sizes_of_spin_moments_μB": {"Pu": {"from": 2.09, "to": 2.65}, "O": {"from": 0.01, "to": 0.15}}}, "list_of_orders": [{"order": "the ground state's order (spins opposed in 1/3 of the Pu1–Pu2 pairs at 4.36 Å and 1/3 at 6.18 Å)", "energy_meV_per_magnetic_atom": -2.2}, {"order": "spins opposed in none of the Pu1–Pu2 pairs at 4.36 Å and all at 6.18 Å", "energy_meV_per_magnetic_atom": -1.0}, {"order": "spins opposed in 1/3 of the Pu1–Pu2 pairs at 4.36 Å and 2/3 at 6.18 Å", "energy_meV_per_magnetic_atom": -1.0}, {"order": "parallel spins", "energy_meV_per_magnetic_atom": 0}, {"order": "spins opposed in all of the Pu1–Pu2 pairs at 4.36 Å and all at 6.18 Å", "energy_meV_per_magnetic_atom": 7.1}]}, "structure": {"cell": {"a": 10.717, "b": 6.166, "c": 7.55, "beta": 90.03}, "sites": [["Rb", "2a", 0, 0, 0], ["Rb", "2a", 0.3311, 0, 0.6648], ["Rb", "2a", 0.6643, 0, 0.3358], ["Ce", "2a", 0.0057, 0, 0.5028], ["Pu", "2a", 0.3303, 0, 0.1657], ["Pu", "2a", 0.6637, 0, 0.8342], ["O", "2a", 0.1602, 0, 0.326], ["O", "2a", 0.5194, 0, 0.9891], ["O", "2a", 0.8084, 0, 0.6817], ["O", "4b", 0.0755, 0.2456, 0.6712], ["O", "4b", 0.2589, 0.2283, 0.0083], ["O", "4b", 0.4053, 0.2267, 0.3199]], "relaxed_in": "r²SCAN+U (U = 1 eV on Ce and 1 eV on Pu)", "starting_structure": "a calculated one from the Alexandria database"}, "ground_state": {"method": "r²SCAN+U", "program": "dft", "energy_above_hull_meV_per_atom": 58}, "notes_on_the_results": {"notes": ["By their coarse meshes of k-points, the list's energies can be several meV off.", "The crystal's relaxation began in space group P-3m1 with 15 atoms in the primitive cell, and didn't keep that symmetry.", "Spins are opposed in 1/3 of the Pu1–Pu2 pairs at 4.36 Å and in none of the Pu1–Pu1 pairs at 6.17 Å. The spins form (100) layers 1.8 to 3.6 Å apart, two up and two down. The pairs that O bridges at over 140° are Pu–O–Pu at 4.36 Å (176°), 1/3 opposed.", "This is the lowest state found from 13 collinear starts. The list's distances and energies, per Pu, are from rougher runs with fewer k-points, on the structure relaxed from parallel spins. With the two compared states relaxed and with the full k-points, this state lies 2.0 meV per Pu below parallel spins. The list leaves out further states, from +0.3 up.", "The electrons with a U may settle in several states, and this is the lowest that a search found in this cell. The orbitals with a U have less symmetry than the starting structure, and the atoms were free to follow."]}}